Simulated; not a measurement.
{"material": "amorphous Al₇₅Si₂₅ oxynitride with 17% N", "family": "silicate glasses and oxynitrides", "design": {"base": "Al", "second": "Si", "second_percent": 25, "third": null, "third_percent": 0, "fourth": null, "fourth_percent": 0, "nitrogen": 17}, "nominal_atomic_percent": {"Al": 30.03, "N": 10.19, "O": 49.77, "Si": 10.01}, "method": "One cell of this glass, which learned potentials quenched from the melt and DFT then relaxed. One cell's values scatter about the glass's. Springs kept the hot anions from pairing. So fast a quench leaves more disorder than a real glass has, and the composition may really crystallise or unmix. VASP then calculated the cells in r²SCAN+rVV10 at one k-point, without spin. A cell counts as relaxed if no force is over 0.15 eV/Å. A learned potential proposes how the ions follow a strain or a field, and directions in which it slides are pinned. That can leave one cell's modulus a fifth too high. The moduli are Voigt's averages, an upper bound. Neighbours are counted within 1.32 times the cation's usual distance to its three nearest anions, and their means are over the cations. The mean bond length averages each kind of bond's median. The formation energy is from the elements' crystals and molecules, whose runs had their own cutoff and k-meshes, with no correction. The electrons' responses are plain r²SCAN's. The spectrum is of independent electrons on a finer mesh, with the empty bands raised by HSE06's shift. Tauc's line is fitted where α is 30,000 to 200,000 per cm, and no gap is given where it ends well below the cells' lowest transitions. The index is at 633 nm, from ε∞ in a finite field, with that spectrum's dispersion.", "check_against_measurements": {"summary": "Against measurements on dense films and bulk glasses of oxides and oxynitrides, this method's mean error, and its root-mean-square error in a change, were: density 1% low and 5% (45 cases); Young's modulus 18% low and 21% (29 cases); index 1% high and 3% (34 cases); dielectric constant κ 3% low and 37% (76 cases); Tauc gap 13% low and 23% (31 cases, and 1 with no value). Over amorphous materials of all sorts, they were 1% high and 2% for 50 bond lengths, and 1% high and 13% for 53 coordination numbers. No formation energy or thermal conductivity was compared.", "properties": {"density": {"bar": "met", "least_change_taken_as_resolved": "12%"}, "Young's modulus": {"bar": "missed, with an error in a change of 21% (23% among films), against a bar of 11% and 64% for predicting no change", "least_change_taken_as_resolved": "26%"}, "refractive index": {"bar": "missed, with an error in a change of 4.1% among films, against a bar of 3.5% and 19% for predicting no change", "least_change_taken_as_resolved": "7%"}, "dielectric constant κ": {"bar": "missed, with an error in a change of 37% (45% among films), against a bar of 15% and 90% for predicting no change", "least_change_taken_as_resolved": "57%"}, "Tauc gap": {"bar": "missed, with an error in a change of 23%, against a bar of 9% and 39% for predicting no change", "least_change_taken_as_resolved": "26%"}, "mean bond length": {"bar": "missed, with an error in a change of 2.7% among films, against a bar of 2% and 22% for predicting no change", "least_change_taken_as_resolved": "4%"}, "mean coordination number": {"bar": "missed, with an error in a change of 13% (15% among films), against a bar of 10% and 69% for predicting no change", "least_change_taken_as_resolved": "17%"}}}, "atoms_in_the_cell": {"Al": 30, "N": 10, "O": 50, "Si": 10}, "density_g_per_cm3": 3.024, "youngs_modulus_gpa": 158.212, "mean_coordination": 4.425, "mean_bond_length_angstrom": 1.791, "formation_energy_ev_per_atom": -2.792, "static_dielectric_constant": 8.079, "refractive_index": 1.715, "tauc_gap_ev": 5.308, "bulk_modulus_gpa": 99.276, "shear_modulus_gpa": 64.085, "electronic_dielectric_constant": 2.893, "hse06_gap_between_levels_at_gamma_ev": 4.981, "failures": [], "structure_from_the_learned_potential": {"cubic_cell_side_angstrom": 10.389, "positions_angstrom": {"Al": [[5.013, 6.014, 8.332], [2.591, 5.304, 7.594], [8.492, 0.976, 1.225], [0.042, 8.901, 1.843], [8.123, 6.963, 7.861], [7.591, 4.738, 9.255], [0.813, 6.851, 8.754], [3.523, 1.6, 3.81], [3.518, 8.414, 7.852], [5.809, 6.781, 2.863], [9.778, 1.416, 8.617], [8.091, 5.893, 4.949], [7.755, 8.828, 5.924], [1.995, 3.243, 2.199], [3.043, 5.471, 0.477], [10.023, 4.296, 4.322], [1.936, 6.813, 2.561], [7.311, 8.799, 1.36], [3.66, 0.662, 6.811], [1.543, 2.696, 5.549], [2.808, 10.025, 2.259], [9.256, 9.257, 9.346], [3.866, 6.567, 5.22], [0.866, 7.021, 5.456], [9.243, 6.554, 2.764], [5.246, 0.379, 1.632], [6.447, 9.517, 8.789], [8.165, 0.154, 3.688], [4.167, 3.23, 6.713], [4.396, 7.915, 0.39]], "N": [[9.866, 6.203, 4.58], [7.024, 0.107, 1.973], [2.728, 3.22, 0.104], [4.426, 0.051, 3.398], [0.261, 3.022, 8.653], [6.073, 2.76, 6.395], [1.696, 5.376, 9.423], [0.032, 10.145, 8.031], [3.845, 6.827, 7.047], [3.323, 1.886, 5.548]], "O": [[9.563, 0.144, 2.446], [1.111, 6.312, 7.076], [4.296, 4.491, 7.969], [3.882, 1.86, 8.183], [7.619, 8.821, 7.658], [8.775, 4.989, 7.846], [6.051, 3.186, 3.691], [0.321, 7.005, 1.89], [8.303, 2.648, 1.431], [10.352, 3.683, 6.016], [7.928, 1.639, 4.53], [6.486, 0.746, 8.24], [8.555, 5.01, 0.251], [2.453, 3.975, 6.478], [6.764, 3.273, 9.05], [9.55, 7.489, 8.772], [4.017, 9.545, 1.046], [5.907, 7.771, 1.443], [7.671, 7.052, 6.136], [4.897, 8.686, 9.022], [8.074, 4.157, 5.039], [9.319, 4.706, 2.67], [0.975, 8.714, 5.845], [3.111, 7.139, 1.31], [5.049, 5.328, 2.345], [8.715, 8.178, 2.139], [7.583, 8.927, 10.036], [2.191, 5.039, 2.019], [2.3, 6.712, 4.389], [1.61, 8.894, 2.699], [8.574, 2.285, 7.497], [1.053, 3.309, 3.851], [3.67, 3.198, 3.05], [4.901, 7.739, 4.209], [2.287, 1.315, 2.501], [4.622, 5.015, 4.889], [9.114, 9.777, 5.392], [0.719, 1.118, 5.833], [2.232, 0.636, 9.891], [4.604, 9.647, 6.098], [2.035, 8.172, 9.013], [7.403, 6.436, 3.448], [6.772, 9.458, 4.607], [0.354, 3.51, 0.888], [8.917, 0.696, 9.931], [0.332, 9.284, 0.052], [4.399, 6.264, 9.939], [2.645, 9.943, 7.681], [4.756, 1.49, 0.374], [6.749, 6.187, 8.652]], "Si": [[5.104, 9.4, 4.556], [9.635, 3.659, 7.442], [9.182, 3.934, 1.263], [0.196, 10.057, 6.215], [7.012, 2.868, 4.962], [1.238, 3.762, 9.843], [4.835, 4.223, 3.477], [6.838, 2.249, 7.814], [3.469, 1.822, 9.836], [1.5, 9.798, 9.068]]}}, "structure_relaxed_by_dft": {"cubic_cell_side_angstrom": 10.369, "positions_angstrom": {"Al": [[5.002, 6.001, 8.317], [2.589, 5.291, 7.586], [8.466, 0.983, 1.22], [0.037, 8.892, 1.836], [8.114, 6.942, 7.842], [7.573, 4.731, 9.244], [0.816, 6.84, 8.749], [3.502, 1.588, 3.793], [3.521, 8.409, 7.823], [5.783, 6.758, 2.85], [9.762, 1.416, 8.604], [8.066, 5.883, 4.942], [7.738, 8.815, 5.915], [1.984, 3.231, 2.183], [3.056, 5.457, 0.499], [10.014, 4.296, 4.318], [1.924, 6.807, 2.558], [7.297, 8.779, 1.372], [3.647, 0.664, 6.799], [1.545, 2.697, 5.536], [2.797, 9.997, 2.24], [9.229, 9.238, 9.311], [3.853, 6.546, 5.208], [0.867, 7.006, 5.452], [9.227, 6.546, 2.769], [5.235, 0.389, 1.624], [6.444, 9.496, 8.781], [8.153, 0.145, 3.677], [4.162, 3.227, 6.694], [4.389, 7.902, 0.383]], "N": [[9.843, 6.2, 4.577], [7.006, 0.107, 1.975], [2.724, 3.217, 0.117], [4.408, 0.037, 3.385], [0.271, 3.021, 8.635], [6.061, 2.757, 6.382], [1.699, 5.372, 9.414], [0.033, 10.125, 8.007], [3.843, 6.812, 7.032], [3.325, 1.885, 5.532]], "O": [[9.546, 0.148, 2.427], [1.11, 6.299, 7.07], [4.29, 4.478, 7.957], [3.864, 1.86, 8.166], [7.634, 8.819, 7.654], [8.758, 4.989, 7.831], [6.049, 3.164, 3.676], [0.311, 6.99, 1.871], [8.267, 2.653, 1.429], [10.337, 3.679, 6.001], [7.925, 1.627, 4.528], [6.464, 0.74, 8.224], [8.555, 5.015, 0.246], [2.451, 3.974, 6.459], [6.752, 3.264, 9.045], [9.535, 7.475, 8.748], [4.009, 9.536, 1.024], [5.89, 7.763, 1.442], [7.634, 7.041, 6.127], [4.896, 8.665, 9.003], [8.062, 4.15, 5.045], [9.305, 4.698, 2.677], [0.987, 8.703, 5.825], [3.126, 7.13, 1.335], [5.043, 5.297, 2.309], [8.692, 8.176, 2.182], [7.578, 8.904, 10.032], [2.177, 5.031, 2.021], [2.291, 6.697, 4.38], [1.601, 8.869, 2.698], [8.559, 2.284, 7.485], [1.055, 3.302, 3.838], [3.665, 3.176, 3.025], [4.881, 7.715, 4.194], [2.273, 1.305, 2.482], [4.615, 4.999, 4.862], [9.102, 9.754, 5.376], [0.726, 1.123, 5.825], [2.217, 0.646, 9.878], [4.586, 9.618, 6.093], [2.042, 8.158, 8.999], [7.377, 6.412, 3.438], [6.756, 9.436, 4.596], [0.349, 3.493, 0.889], [8.896, 0.696, 9.91], [0.325, 9.264, 0.042], [4.392, 6.252, 9.924], [2.634, 9.932, 7.672], [4.755, 1.5, 0.369], [6.734, 6.178, 8.635]], "Si": [[5.088, 9.375, 4.543], [9.624, 3.659, 7.427], [9.162, 3.932, 1.27], [0.198, 10.043, 6.201], [7.008, 2.859, 4.956], [1.24, 3.764, 9.831], [4.832, 4.197, 3.451], [6.823, 2.244, 7.802], [3.462, 1.826, 9.818], [1.495, 9.781, 9.053]]}}, "run_times": ["melt and quench on the learned potential PET-MAD-S 1.6 (with VASP's single points, to correct its pressure), 6 runs (100 to 102 atoms): 5,448 to 8,286 s each on 4 vCPUs (AMD EPYC).", "r²SCAN+rVV10 relaxation in VASP, 6 runs (100 to 102 atoms): 187 to 441 s each on 16 vCPUs (AMD EPYC, Intel Xeon).", "r²SCAN response to a field in VASP, 4 runs (100 to 102 atoms): 436 to 1,079 s each on 16 vCPUs (AMD EPYC, Intel Xeon).", "r²SCAN+rVV10 force constants in VASP, 4 runs (100 to 102 atoms): 315 to 1,217 s each on 16 vCPUs (AMD EPYC, Intel Xeon).", "r²SCAN+rVV10 elastic constants in VASP, 5 runs (100 to 102 atoms): 528 to 846 s each on 16 vCPUs (AMD EPYC).", "HSE06 levels in VASP, 4 runs (100 to 102 atoms): 72 to 159 s each on 16 vCPUs (AMD EPYC, Intel Xeon).", "r²SCAN optical spectrum in VASP, 4 runs (100 to 102 atoms): 304 to 514 s each on 16 vCPUs (AMD EPYC).", "r²SCAN+rVV10 elastic constants in VASP, with no result: 695 s on 16 vCPUs (AMD EPYC)."]}